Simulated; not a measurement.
{"formula": "BiCuF5", "space_group": "C2/c", "property": "electric field gradients and quadrupole couplings", "method": {"name": "r²SCAN+U (U = 3 eV on Cu)", "program": "dft", "known_error": "In our tests on 74 crystals, none a known magnet or with a U, 83 quadrupole couplings lay typically 10% from the measured ones, but small ones can be far off, and in four salts with nearly degenerate d orbitals Fe's Mössbauer splittings were mostly 1.6 to 3 times too large."}, "notes": ["The gradients are for atoms at rest. Vzz is the tensor's principal value of largest size. A coupling is the size of eQVzz/h, for the isotope's tabulated quadrupole moment Q (Stone, IAEA, INDC(NDS)-0833, 2021, and for Bi arXiv:2503.19488). A site's number counts its element's sites in the structure's order. The gradients are calculated with harder PAW data than usual, which can change the gradients at elements other than Bi by about a tenth.", "Spin–orbit coupling is left out, which can move the gradients at and beside Bi. In our tests it moved some heavy elements' by next to nothing, and Bi's in Bi₂Se₃ by over half.", "The gradients are those of the magnetic state, whose order, uneven filling of the orbitals or slight distortion can give a site a gradient or an asymmetry that the structure's symmetry forbids. Where it makes a site's atoms differ, the largest is given. An NQR line leaves out the hyperfine field of that order, which would split it.", "The remaining notes are on the crystal's structure and ground state.", "In our tests on five chlorides and bromides, the gap in r²SCAN with a U was up to 1.5 eV too narrow. We have tested no fluoride, whose gap may be several eV too narrow.", "r²SCAN+U can choose the wrong magnetic order, or give one to a crystal that really has none.", "Where Cu is beyond divalent, the gap and the moments can be false: r²SCAN with a U gave both to LaCuO₃, whose films are paramagnetic metals (Wang et al., arXiv:2504.07369, 2025)."], "caution": "Some of these results are doubtful; see the notes after them.", "structure": {"cell": {"a": 8.989, "b": 7.06, "c": 7.48, "beta": 114.54}, "sites": [["Bi", "4e", 0, 0.4442, 0.25], ["Cu", "4a", 0, 0, 0], ["F", "4e", 0, 0.0928, 0.25], ["F", "8f", 0.0045, 0.318, 0.9505], ["F", "8f", 0.2295, 0.0132, 0.6182]], "relaxed_in": "r²SCAN+U (U = 3 eV on Cu)", "starting_structure": "a calculated one from the Alexandria database"}, "values": {"sites": {"Bi": {"Vzz_1e21_V_per_m2": -3.46, "asymmetry": 0.07, "Vzz_axis": "along b (towards a neighbouring F)", "isotope": "209Bi", "quadrupole_coupling_size_MHz": 35.3, "highest_NQR_line_MHz": 5.88}, "Cu": {"Vzz_1e21_V_per_m2": -22.5, "asymmetry": 0.63, "isotope": "63Cu", "quadrupole_coupling_size_MHz": 120, "highest_NQR_line_MHz": 63.6}, "F1": {"Vzz_1e21_V_per_m2": 9.09, "asymmetry": 0.98}, "F2": {"Vzz_1e21_V_per_m2": 6.06, "asymmetry": 0.98}, "F3": {"Vzz_1e21_V_per_m2": 13.3, "asymmetry": 0.03}}}, "ground_state": {"method": "r²SCAN+U", "program": "dft", "energy_above_hull_meV_per_atom": 55, "magnetic_order": "antiferromagnetic"}, "notes_on_the_results": {"notes": ["By Löwdin's projections, Bi's p orbital along the axis of Vzz holds 0.41 electrons, and the two across it 0.40 each on average. These counts move charge from anions to cations, so they compare only between sites with like neighbours, and to about 0.03 electron. In our tests an imbalance of under 0.2 electron followed the gradient poorly.", "Where the asymmetry is near 1, Vzz's sign and axis say little.", "The remaining notes are on the crystal's structure and ground state.", "The electrons with a U may settle in several states, and this is the lowest that a search found in this cell."]}, "run_times": {"this_property": ["r²SCAN+U single point with electric field gradients (14 atoms, 243 k-points, spin-polarised, 800 eV cutoff): 2.2 min on 16 vCPUs (AMD EPYC).", "r²SCAN+U single point (14 atoms, 243 k-points, spin-polarised): 65 s on 16 vCPUs (AMD EPYC).", "Together these used 53 vCPU-minutes."]}}